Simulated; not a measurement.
{"formula": "MgCrB4", "space_group": "Pbam", "property": "magnetic ground state among collinear orders", "method": {"name": "r²SCAN", "program": "dft", "known_error": "On insulators without a U in our tests, it told rightly whether a magnet has a net moment or is an antiferromagnet in 124 of 135, missed measured ordered moments by 0.4 μB on average, and gave an order to 9 of 22 that really have none. Its competing phases and elements may have used any of our builds. Put on one zero, their energies agreed within 0.13 meV per atom in nine of ten, but about one magnetic run in fifty ended in another state."}, "notes": ["The moments are spins alone, and a site's is that within a sphere whose radius is about 0.4 of its atom's shortest bond."], "caution": "Some of these results are doubtful; see the notes after them.", "structure": {"cell": {"a": 5.839, "b": 11.219, "c": 3.306}, "sites": [["Mg", "4g", 0.1232, 0.1517, 0], ["Cr", "4g", 0.1302, 0.4166, 0], ["B", "4h", 0.0135, 0.6963, 0.5], ["B", "4h", 0.117, 0.5509, 0.5], ["B", "4h", 0.1333, 0.969, 0.5], ["B", "4h", 0.2053, 0.8156, 0.5]], "relaxed_in": "r²SCAN", "starting_structure": "a calculated one from the Open Quantum Materials Database"}, "values": {"magnetic_order": "antiferromagnetic", "kind_of_order_is_decided_in_this_method": true, "net_moment_μB_per_formula_unit": 0.0, "site_moments_μB": {"Cr": [1.86, -1.86]}, "list_of_orders": [{"order": "spins opposed in all of the Cr–Cr pairs at 2.36 Å, all at 3.28 Å, none at 4.70 Å and half at 4.76 Å", "energy_meV_per_magnetic_atom": -175}, {"order": "the ground state's order (spins opposed in all of the Cr–Cr pairs at 2.36 Å, all at 3.28 Å, all at 4.70 Å and all at 4.76 Å)", "energy_meV_per_magnetic_atom": -171}, {"order": "spins opposed in all of the Cr–Cr pairs at 2.36 Å, all at 3.28 Å, all at 4.70 Å and none at 4.76 Å", "energy_meV_per_magnetic_atom": -167}, {"order": "spins opposed in all of the Cr–Cr pairs at 2.36 Å, none at 3.28 Å, none at 4.70 Å and half at 4.76 Å", "energy_meV_per_magnetic_atom": -133}, {"order": "parallel spins (1.0 μB on Cr)", "energy_meV_per_magnetic_atom": 0}]}, "ground_state": {"method": "r²SCAN", "program": "dft", "energy_above_hull_meV_per_atom": 0}, "notes_on_the_results": {"notes": ["By their coarse meshes of k-points, the list's energies can be several meV off.", "Spins are opposed in all of the Cr–Cr pairs at 2.41 Å and in all at 3.31 Å.", "This is the lowest state found from 20 collinear starts. The list's distances and energies, per Cr, are from rougher runs with fewer k-points, on the structure relaxed from parallel spins. With the two compared states relaxed and with the full k-points, this state lies 185 meV per Cr below parallel spins. The order that is lowest in the list ends 0.7 meV per Cr above this one. The list leaves out further states, from −132 up.", "Calculated moments can open a gap as narrow as this crystal's in one that is really a metal, as r²SCAN's do in TaSe₂, though a real gap may also be wider."]}}